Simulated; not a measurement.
{"formula": "YRh6Sb4", "space_group": "P-6m2", "property": "orbital make-up of the electronic states", "method": {"name": "r²SCAN, with Löwdin's projections of the states", "program": "our DFT code", "known_error": "In our tests on 61 crystals, our DFT code and VASP agreed within 0.05 eV on a centre and 1 point on a share nine times in ten, but another choice of orbitals often changes a share by 10 to 60% of itself, and typically moves a centre by 0.1 eV, or by 0.3 for an early metal's d and 0.7 for a metal's p."}, "notes": ["Our DFT code projects the states on free atoms' orbitals, made orthogonal by Löwdin's method, and our own script averages over energy, so counts and shares are approximate.", "A shell's centre is the mean energy of the middle 80% of its filled states, over all its element's atoms, and its marks are the means around their 10% and 90% points. Its count includes its share of the bonds, so a formally empty shell has one too.", "Energies are from the Fermi level, and states are counted down to −12 eV, or −17 for Y 4d, Sb 5s and Sb 5p. A shell may have gaps between its marks, so its centre is a mean and needn't be a level. Weight in a distant band can pull a mark far out, and the centre too.", "Densities of states are of both spins, and are converged to about 5%, except beside narrow peaks and in dips. Those at the Fermi level are averaged over about 0.1 eV, so beside a steep edge they take in its tail.", "The rest of the states lies in shells that aren't named, such as most elements' outer s, or in no orbital, as between the atoms. Most metals' empty p shells aren't projected on, so their neighbours' counts and shares take in part of that weight.", "The d shell of Y is wide enough to take in part of the neighbours' states, so its weight in the filled states and at the Fermi level can be too high.", "These states are calculated without spin–orbit coupling, which would split Sb 5p."], "structure": {"cell": {"a": 7.591, "c": 3.982}, "sites": [["Y", "1a", 0, 0, 0], ["Rh", "3j", 0.5346, 0.4654, 0], ["Rh", "3k", 0.1986, 0.8014, 0.5], ["Sb", "1c", "1/3", "2/3", 0], ["Sb", "3k", 0.8098, 0.1902, 0.5]], "relaxed_in": "r²SCAN", "starting_structure": "a calculated one, made by putting other elements into a structure from the Materials Project or the Crystallography Open Database and relaxing it with the learned potential PET-OMat"}, "values": {"filled_shells": {"Y 4d": {"electrons_per_atom": 2.1, "centre_eV": -2.99, "lower_mark_eV": null, "upper_mark_eV": -0.6}, "Rh 4d": {"electrons_per_atom": 8.5, "centre_eV": -2.69, "lower_mark_eV": -5.0, "upper_mark_eV": -1.1}, "Sb 5s": {"electrons_per_atom": 1.5, "centre_eV": -10.7, "lower_mark_eV": -11.9, "upper_mark_eV": -6.2}, "Sb 5p": {"electrons_per_atom": 3.2, "centre_eV": -4.58, "lower_mark_eV": -6.3, "upper_mark_eV": -1.7}}, "states_at_the_fermi_level_per_eV_per_atom": 0.5, "mean_states_per_eV_per_atom_in_ranges_from_the_fermi_level": {"−1.5 to 0 eV": 0.63, "−0.3 to 0 eV": 0.54, "0 to 0.3 eV": 0.5, "0 to 1.5 eV": 0.47}, "shares_at_the_fermi_level_percent": {"Rh 4d": 66, "Sb 5p": 19, "Y 4d": 9, "Sb 5s": 1, "the rest": 5}, "states_at_the_fermi_level_per_eV_per_atom_of_its_element": {"Y 4d": 0.47, "Rh 4d": 0.6, "Sb 5s": 0.018, "Sb 5p": 0.26}}, "ground_state": {"method": "r²SCAN", "program": "our DFT code", "energy_above_hull_meV_per_atom": 0, "magnetic_order": "none"}, "notes_on_the_results": {"notes": ["Part of Y 4d lies far down, among the s bands, which pull its lower mark down to −8.0 eV, so that isn't given as a value.", "Within 1.5 eV of the Fermi level the density of states, per eV and atom and averaged over about 0.1 eV, is highest (1.63) at the lower end of that range. Within 1.5 eV of the Fermi level it is lowest (0.32) at +0.40 eV."]}, "run_times": {"this_property": ["Our DFT code, r²SCAN single point with density of states (11 atoms, 324 k-points, 1,700-point k-mesh for the density of states): 31 s on 16 vCPUs (AMD EPYC)."]}}